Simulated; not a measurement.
{"formula": "Y6WTe2", "space_group": "P-62m", "property": "Bader charges", "method": {"name": "r²SCAN+rVV10, with Bader's analysis of the density", "program": "our DFT code", "known_error": "In our tests on over 100 crystals, our DFT code's and VASP's mean charges of an element differed by 0.01 e in the median, and by about 0.3 e at most, in perchlorates, where our DFT code's match a calculation with all the electrons."}, "notes": ["Sites are numbered by element in the order of the structure's list, and are given only where an element's atoms differ by 0.05 e or more.", "A Bader charge is not an oxidation state: in a salt it's usually smaller, and in an alloy it also counts how the atoms share the space.", "Our own script averages the atoms' charges, and gives any maximum of the density on a bond between two like atoms of a non-metal or metalloid to those atoms.", "Electrons between the atoms, as in an electride, count as an atom's unless the density has a maximum there.", "The values leave out spin–orbit coupling."], "structure": {"cell": {"a": 8.205, "c": 4.275}, "sites": [["Y", "3f", 0.3929, 0, 0], ["Y", "3g", 0.7628, 0, 0.5], ["W", "1a", 0, 0, 0], ["Te", "2d", "1/3", "2/3", 0.5]], "relaxed_in": "r²SCAN+rVV10", "starting_structure": "a calculated one from the Open Quantum Materials Database"}, "values": {"mean_charges_e": {"Y": 1.24, "W": -3.88, "Te": -1.79}, "charges_of_unlike_sites_e": {"Y1": 1.31, "Y2": 1.18}, "mean_basin_volumes_Å3": {"Y": 19.8, "W": 48.1, "Te": 41.2}}, "ground_state": {"method": "r²SCAN+rVV10", "program": "our DFT code", "energy_above_hull_meV_per_atom": 108, "magnetic_order": "none"}, "run_times": {"this_property": ["Our DFT code, r²SCAN+rVV10 single point with Bader charges (9 atoms, 432 k-points): 37 s on 4 vCPUs (AMD EPYC)."]}}